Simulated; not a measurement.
{"formula": "ScNbCo2Sb2", "space_group": "Pmn2_1", "property": "orbital make-up of the electronic states", "method": {"name": "r²SCAN, with Löwdin's projections of the states", "program": "our DFT code", "known_error": "In our tests on 61 crystals, our DFT code and VASP agreed within 0.05 eV on a centre and 1 point on a share nine times in ten, but another choice of orbitals often changes a share by 10 to 60% of itself, and typically moves a centre by 0.1 eV, or by 0.3 for an early metal's d and 0.7 for a metal's p."}, "notes": ["Our DFT code projects the states on free atoms' orbitals, made orthogonal by Löwdin's method, and our own script averages over energy, so counts and shares are approximate.", "A shell's centre is the mean energy of the middle 80% of its filled states, over all its element's atoms, and its marks are the means around their 10% and 90% points. Its count includes its share of the bonds, so a formally empty shell has one too.", "Energies are from the valence-band top, and states are counted down to −12 eV, or −17 for Sc 3d, Nb 4d, Sb 5s and Sb 5p. A shell may have gaps between its marks, so its centre is a mean and needn't be a level. Weight in a distant band can pull a mark far out, and the centre too.", "The shares of the highest filled and the lowest empty state are means over any states that are degenerate with them. Those within 0.3 eV can differ, since a flatter band nearby can outweigh that state.", "The rest of the states lies in shells that aren't named, such as most elements' outer s, or in no orbital, as between the atoms. Most metals' empty p shells aren't projected on, so their neighbours' counts and shares take in part of that weight.", "The d shell of Sc is wide enough to take in part of the neighbours' states, so its weight in the filled states can be too high.", "These states are calculated without spin–orbit coupling, which would split Sb 5p.", "The remaining notes are on the crystal's structure and ground state.", "r²SCAN puts the magnetic metals Cr, Fe and Co too low in energy beside many of their compounds, so one that has been made can seem unstable, most of all where that element is among its competing phases."], "caution": "The crystal's structure or ground state is in some doubt; see the notes after the results.", "values": {"filled_shells": {"Sc 3d": {"electrons_per_atom": 2.0, "centre_eV": -1.81, "lower_mark_eV": -5.9, "upper_mark_eV": -0.3}, "Nb 4d": {"electrons_per_atom": 4.3, "centre_eV": -2.39, "lower_mark_eV": -5.6, "upper_mark_eV": -0.7}, "Co 3d": {"electrons_per_atom": 8.0, "centre_eV": -1.48, "lower_mark_eV": -3.2, "upper_mark_eV": -0.6}, "Sb 5s": {"electrons_per_atom": 1.5, "centre_eV": -10.08, "lower_mark_eV": -10.8, "upper_mark_eV": -7.5}, "Sb 5p": {"electrons_per_atom": 3.7, "centre_eV": -3.54, "lower_mark_eV": -5.3, "upper_mark_eV": -1.1}}, "shares_within_0.3_eV_of_the_valence_band_top_percent": {"Co 3d": 44, "Sc 3d": 26, "Nb 4d": 12, "Sb 5p": 11, "the rest": 7}, "shares_within_0.3_eV_of_the_conduction_band_bottom_percent": {"Co 3d": 49, "Nb 4d": 29, "Sb 5p": 10, "Sc 3d": 9, "the rest": 2}, "shares_of_the_highest_filled_state_percent": {"Sc 3d": 41, "Co 3d": 27, "Nb 4d": 16, "Sb 5p": 10, "the rest": 7}, "shares_of_the_lowest_empty_state_percent": {"Co 3d": 51, "Nb 4d": 30, "Sb 5p": 8, "Sc 3d": 8, "the rest": 1}}, "structure": {"cell": {"a": 4.23, "b": 8.453, "c": 5.98}, "sites": [["Sc", "2a", 0, 0.1239, 0], ["Nb", "2a", 0, 0.6253, 0.0172], ["Co", "2a", 0, 0.3851, 0.2729], ["Co", "2a", 0, 0.86, 0.2432], ["Sb", "2a", 0, 0.123, 0.4998], ["Sb", "2a", 0, 0.6274, 0.5187]], "relaxed_in": "r²SCAN", "starting_structure": "a calculated one from the Open Quantum Materials Database"}, "ground_state": {"method": "r²SCAN", "program": "our DFT code", "energy_above_hull_meV_per_atom": 10, "magnetic_order": "none"}, "notes_on_the_results": {"notes": ["The remaining notes are on the crystal's structure and ground state.", "The crystal lies 10 meV per atom above another structure of this formula, one from our own calculations in space group I-42d.", "Without spin–orbit coupling, a narrow gap in r²SCAN of a compound of Sb, Te, Hg or Tl can be too wide as well as too narrow."]}, "run_times": {"this_property": ["Our DFT code, r²SCAN single point with density of states (12 atoms, 140 k-points, 910-point k-mesh for the density of states): 48 s on 16 vCPUs (AMD EPYC)."]}}